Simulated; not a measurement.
{"formula": "Na14Cd2O9", "space_group": "P-3", "property": "point defect", "of": {"defect": "O vacancy", "site": ["O", "1a", 0, 0, 0]}, "method": {"name": "HSE06 supercell at one k-point, with the atoms held where r²SCAN left them after a search in PBEsol, and corrected for its size", "program": "VASP 6.6.1, with our DFT code for the band gap and the permittivities, and pydefect 0.10.1 for the correction", "known_error": "Seven anion vacancies' levels were 0.5 eV from measured ones on average."}, "notes": ["The remaining notes are on the crystal's structure and ground state.", "The gap of an oxide of Zn, Cd, In or tetravalent Sn in r²SCAN is often half the real one."], "caution": "Some of these results are doubtful; see the notes after them.", "values": {"host_band_gap_eV": 2.89, "stable_charges": [2, 1, 0], "further_charges_may_be_stable": true, "transition_levels": [{"charges": "+2/+1", "above_valence_band_eV": 1.5, "below_conduction_band_eV": 1.39}, {"charges": "+1/0", "above_valence_band_eV": 2.49, "below_conduction_band_eV": 0.39}]}, "structure": {"cell": {"a": 6.728, "c": 9.374}, "sites": [["Na", "2c", 0, 0, 0.2539], ["Na", "6g", 0.0411, 0.3583, 0.0922], ["Na", "6g", 0.0609, 0.6867, 0.4094], ["Cd", "2d", "1/3", "2/3", 0.7403], ["O", "1a", 0, 0, 0], ["O", "2d", "1/3", "2/3", 0.9753], ["O", "6g", 0.0388, 0.6947, 0.6598]], "relaxed_in": "r²SCAN", "starting_structure": "a calculated one from the Materials Project"}, "ground_state": {"method": "r²SCAN", "program": "our DFT code", "energy_above_hull_meV_per_atom": 2, "magnetic_order": "none"}, "notes_on_the_results": {"notes": ["Charges from +2 to 0 were calculated, in a supercell of 75 atoms whose images lie 11.5 Å apart. There, at one mean-value k-point, away from Γ, VASP relaxed eight defect structures with PBEsol, and then, with r²SCAN, the best at each charge that the defect held. A relaxation stops, often at its first step in the second functional, once it is predicted to gain under 4 meV more in the first or 8 meV in the second, and that gain is counted. One that runs out of steps may have up to 50 meV left. The size correction (after Kumagai and Oba) uses a static permittivity of 6.6 to 7.7 by axis. Of three sites it is on the one that is lowest at a charge of +2, by 0.24 and 0.48 eV in PBEsol. Its other charges were started only there, and on another site its levels may differ.", "VASP then ran HSE06 on three of the defect's structures and on the perfect cell, with the atoms held. Those are the states that were stable in r²SCAN or might become so, and the hybrid hasn't tested any other charge. The valence-band top is the perfect cell's highest level, moved by r²SCAN's step from its k-point to the true top, and the gap of 2.9 eV is HSE06's by our DFT code.", "As the Fermi level rises through the gap, the defect's charge goes from +2 to +1, then 0. (+2/+1) lies 1.50 eV above the valence-band top and 1.39 eV below the conduction-band bottom. (+1/0) lies 2.49 eV above the valence-band top and 0.39 eV below the conduction-band bottom. No negative state was found to be stable in the gap.", "Counting from the valence-band top, the study from r²SCAN's energies, in the same gap, has (+2/+1) at 1.50 eV; (+1/0) at 2.50 eV.", "At a charge of +2, its 8 nearest Na (at first 2.38 to 2.44 Å away) move about 0.45 Å outwards. At a charge of +1, with one unpaired electron, its 8 nearest Na (at first 2.38 to 2.44 Å away) move about 0.25 Å outwards. At a charge of 0, its 8 nearest Na (at first 2.38 to 2.44 Å away) move about 0.2 Å outwards.", "No run was made at a negative charge, since the search stops where PBEsol shows no level of the defect's own for more electrons, so such a state isn't ruled out.", "HSE06 often makes so wide a gap too narrow, by a few tenths of an eV or, in the widest, by over 2 eV, so levels may lie further from one edge or both than is given, and one just inside the true gap may be missed."]}, "run_times": {"this_property": ["Our DFT code, r²SCAN single point (25 atoms, 24 k-points): 13 s on 4 vCPUs (AMD EPYC).", "Our DFT code, HSE06 single point (25 atoms, 24 k-points): 55 s on 16 vCPUs (AMD EPYC).", "Our DFT code, r²SCAN single point with band energies (25 atoms, 48 k-points, bands at 4 k-points): 16 s on 4 vCPUs (AMD EPYC).", "Our DFT code, r²SCAN DFPT Γ-point phonons, permittivity and Born charges with their ground state (25 atoms, 48 k-points, further k-points of its own for the field's response): 73 s on 16 vCPUs (AMD EPYC).", "pydefect, finite-size charge corrections, 10 runs: 2 to 3 s each on 4 vCPUs (AMD EPYC), summing to 21 s.", "Its runs, timed or not, include those on the perfect crystal, and the semilocal search for the defect's structures."]}}